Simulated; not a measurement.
{"formula": "Tl3NbS4", "space_group": "I-43m", "property": "infrared spectrum", "method": {"name": "r²SCAN+rVV10, from the harmonic vibrations at Γ and the Born charges, with the response to a field in r²SCAN", "program": "dft", "known_error": "In our tests of r²SCAN on 200 measured infrared and Raman lines of 41 crystals, half of the frequencies were within 1.6% and nine in ten within 7%, soft ones worst, but no intensity was compared with a measurement."}, "notes": ["By symmetry, the optical modes are A1 + E, seen in Raman spectra alone; 4T2, seen in both Raman and infrared spectra; and 2T1, seen in neither.", "Only a few kinds of bond are examined in naming a mode's motion, so it may also stretch others.", "The lines are at their harmonic, transverse frequencies. Stability away from Γ wasn't calculated. Intensities are areas, averaged over directions and for a mole of the formula as it's written. A relative one has the largest as 100, and is null where symmetry forbids the line. Only the main shares of the kinetic energy are given.", "The values leave out spin–orbit coupling.", "The remaining notes are on the crystal's structure and ground state.", "The gap in r²SCAN+rVV10 is typically 20 to 30% too narrow, by our tests.", "With spin–orbit coupling a gap in r²SCAN+rVV10 is usually too narrow, so it needn't be nearer the real one than the gap without."], "values": {"infrared_active_lines": 4, "strongest_line_cm-1": 420, "its_intensity_km_per_mol": 1345, "total_intensity_km_per_mol": 2281, "highest_polar_longitudinal_frequency_cm-1": 438, "lines": [{"frequency_cm-1": 29, "symmetry": "T2", "relative_intensity": 0, "raman_active": true, "kinetic_energy": "Tl 90%"}, {"frequency_cm-1": 35, "symmetry": "T1", "relative_intensity": null, "raman_active": false, "kinetic_energy": "Tl 91%"}, {"frequency_cm-1": 77, "symmetry": "T2", "relative_intensity": 57, "raman_active": true, "kinetic_energy": "Tl 36%, S 35%, Nb 30%", "motion": "shifts NbS₄ groups"}, {"frequency_cm-1": 125, "symmetry": "T1", "relative_intensity": null, "raman_active": false, "kinetic_energy": "S 91%", "motion": "turns NbS₄ groups"}, {"frequency_cm-1": 156, "symmetry": "E", "relative_intensity": null, "raman_active": true, "kinetic_energy": "S 100%", "motion": "bends NbS₄ groups"}, {"frequency_cm-1": 163, "symmetry": "T2", "relative_intensity": 13, "raman_active": true, "kinetic_energy": "S 84%, Nb 16%", "motion": "bends NbS₄ groups"}, {"frequency_cm-1": 412, "symmetry": "A1", "relative_intensity": null, "raman_active": true, "kinetic_energy": "S 100%", "motion": "stretches Nb–S symmetrically"}, {"frequency_cm-1": 420, "symmetry": "T2", "relative_intensity": 100, "raman_active": true, "kinetic_energy": "S 63%, Nb 37%", "motion": "stretches Nb–S antisymmetrically"}]}, "structure": {"cell": {"a": 7.638}, "sites": [["Tl", "6b", 0, 0.5, 0.5], ["Nb", "2a", 0, 0, 0], ["S", "8c", 0.1726, 0.1726, 0.1726]], "relaxed_in": "r²SCAN+rVV10", "starting_structure": "a calculated one from the Materials Project"}, "ground_state": {"method": "r²SCAN+rVV10", "program": "dft", "energy_above_hull_meV_per_atom": 0, "magnetic_order": "none"}, "notes_on_the_results": {"notes": ["The Born charges, as means over directions and each element's atoms, are 2.13 for Tl, 2.18 for Nb and −2.14 for S. A line's dipole needn't follow from the mean Born charges, since their principal values run from 1.34 to 3.71 for Tl and from −3.22 to −1.60 for S. A flat surface's strongest phonon polariton, at which the permittivity is −1, lies at 436 cm⁻¹."]}, "run_times": {"this_property": ["r²SCAN+rVV10 finite-difference Γ-point phonons with their ground state (8 atoms, 4×4×4 k-mesh): 14 s on 16 vCPUs (AMD EPYC).", "r²SCAN DFPT permittivity and Born charges with their ground state (8 atoms, 4×4×4 k-mesh, further k-points of its own for the field's response): 48 s on 4 vCPUs (Intel Xeon Platinum 8375C).", "Together these used 6.9 vCPU-minutes."]}}